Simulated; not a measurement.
{"formula": "Tl2HgGeSe4", "space_group": "I-42m", "property": "Bader charges", "method": {"name": "r²SCAN+rVV10, with Bader's analysis of the density", "program": "our DFT code", "known_error": "In our tests on over 100 crystals, our DFT code's and VASP's mean charges of an element differed by 0.01 e in the median, and by about 0.3 e at most, in perchlorates, where our DFT code's match a calculation with all the electrons."}, "notes": ["A Bader charge is not an oxidation state: in a salt it's usually smaller, and in an alloy it also counts how the atoms share the space.", "Our own script averages the atoms' charges, and gives any maximum of the density on a bond between two like atoms of a non-metal or metalloid to those atoms.", "The values leave out spin–orbit coupling.", "The remaining notes are on the crystal's structure and ground state.", "Without spin–orbit coupling, a narrow gap in r²SCAN+rVV10 of a compound of Sb, Te, Hg or Tl can be too wide as well as too narrow.", "With spin–orbit coupling a gap in r²SCAN+rVV10 is usually too narrow, so it needn't be nearer the real one than the gap without."], "structure": {"cell": {"a": 7.971, "c": 6.809}, "sites": [["Tl", "4c", 0, 0.5, 0], ["Hg", "2a", 0, 0, 0], ["Ge", "2b", 0, 0, 0.5], ["Se", "8i", 0.167, 0.167, 0.2854]], "relaxed_in": "r²SCAN+rVV10", "starting_structure": "a calculated one, made by putting other elements into a structure from the Materials Project or the Crystallography Open Database and relaxing it with the learned potential PET-OMat"}, "values": {"mean_charges_e": {"Tl": 0.57, "Hg": 0.43, "Ge": 1.02, "Se": -0.65}, "mean_basin_volumes_Å3": {"Tl": 27.6, "Hg": 24.3, "Ge": 15.2, "Se": 30.4}}, "ground_state": {"method": "r²SCAN+rVV10", "program": "our DFT code", "energy_above_hull_meV_per_atom": 0, "magnetic_order": "none"}, "run_times": {"this_property": ["Our DFT code, r²SCAN+rVV10 single point with Bader charges (8 atoms, 192 k-points): 40 s on 4 vCPUs (Intel Xeon)."]}}